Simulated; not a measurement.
{"formula": "RbTlCo2Br6", "space_group": "C2/c", "property": "orbital make-up of the electronic states", "method": {"name": "r²SCAN+U+rVV10 (U = 2.3 eV on Co), with Löwdin's projections of the states", "program": "our DFT code", "known_error": "In our tests on eleven compounds of Cr to Ni, VASP's U, which acts on other orbitals than our DFT code's, gave the d states 1 to 9 points more of the valence edge, in one made the lowest empty state another band's, and moved the d states' centre up by up to 0.4 eV and the anion's p down by up to 0.6 in the five where those were compared, while another choice of orbitals often changes a share by 10 to 60% of itself."}, "notes": ["Our DFT code projects the states on free atoms' orbitals, made orthogonal by Löwdin's method, and our own script averages over energy, so counts and shares are approximate.", "A shell's centre is the mean energy of the middle 80% of its filled states, over all its element's atoms, and its marks are the means around their 10% and 90% points. Its count includes its share of the bonds, so a formally empty shell has one too.", "Energies are from the valence-band top, and states are counted down to −12 eV, or −17 for Rb 4p, Tl 6s, Tl 6p and Br 4p. A shell may have gaps between its marks, so its centre is a mean and needn't be a level. Weight in a distant band can pull a mark far out, and the centre too.", "The U lowers the filled states of the shell that it acts on and raises the empty ones, so these figures depend on its size.", "The shares of the highest filled and the lowest empty state are means over any states that are degenerate with them. Those within 0.3 eV can differ, since a flatter band nearby can outweigh that state.", "The rest of the states lies in shells that aren't named, such as most elements' outer s, or in no orbital, as between the atoms. Most metals' empty p shells aren't projected on, so their neighbours' counts and shares take in part of that weight.", "These states are calculated without spin–orbit coupling, which would split Br 4p, Rb 4p and Tl 6p.", "The remaining notes are on the crystal's structure and ground state.", "In our tests on five chlorides and bromides, the gap in r²SCAN with a U was up to 1.5 eV too narrow.", "r²SCAN+U+rVV10 can choose the wrong magnetic order, or give one to a crystal that really has none."], "caution": "The crystal's structure or ground state is in some doubt; see the notes after the results.", "structure": {"cell": {"a": 14.764, "b": 12.387, "c": 7.575, "beta": 109.05}, "sites": [["Rb", "4e", 0, 0.1987, 0.25], ["Tl", "4e", 0, 0.6422, 0.25], ["Co", "8f", 0.2161, 0.0806, 0.7408], ["Br", "8f", 0.1142, 0.4341, 0.1705], ["Br", "8f", 0.1328, 0.0361, -0.0304], ["Br", "8f", 0.1813, 0.2647, 0.6631]], "relaxed_in": "r²SCAN+U+rVV10 (U = 2.3 eV on Co)", "starting_structure": "a calculated one from the Alexandria database"}, "values": {"filled_shells": {"Rb 4p": {"electrons_per_atom": 6.0, "centre_eV": -10.24, "lower_mark_eV": -10.3, "upper_mark_eV": -10.2}, "Tl 6s": {"electrons_per_atom": 1.9, "centre_eV": -3.53, "lower_mark_eV": -5.1, "upper_mark_eV": -0.2}, "Tl 6p": {"electrons_per_atom": 0.9, "centre_eV": null, "lower_mark_eV": null, "upper_mark_eV": -1.3}, "Co 3d": {"electrons_per_atom": 7.3, "centre_eV": -3.97, "lower_mark_eV": -5.5, "upper_mark_eV": -1.5}, "Br 4p": {"electrons_per_atom": 5.5, "centre_eV": -2.26, "lower_mark_eV": -4.3, "upper_mark_eV": -1.0}}, "shares_within_0.3_eV_of_the_valence_band_top_percent": {"Br 4p": 70, "Tl 6s": 24, "Co 3d": 5, "Tl 6p": 1, "the rest": 1}, "shares_within_0.3_eV_of_the_conduction_band_bottom_percent": {"Co 3d": 84, "Br 4p": 10, "Tl 6p": 1, "the rest": 5}, "shares_of_the_highest_filled_state_percent": {"Br 4p": 69, "Tl 6s": 24, "Co 3d": 6, "the rest": 1}, "shares_of_the_lowest_empty_state_percent": {"Co 3d": 81, "Br 4p": 10, "Tl 6p": 2, "the rest": 6}}, "ground_state": {"method": "r²SCAN+U+rVV10", "program": "our DFT code", "energy_above_hull_meV_per_atom": 56, "magnetic_order": "antiferromagnetic"}, "notes_on_the_results": {"notes": ["Part of Tl 6p lies far down, among the s bands, which pull its lower mark down to −14.4 eV, and can pull its centre too, which comes out at −4.60 eV, so neither is given as a value.", "The highest energy at which Rb 4p holds most of the states is −10.17 eV, and the next band begins 0.05 eV above that.", "The remaining notes are on the crystal's structure and ground state.", "The crystal's relaxation moved far from the starting structure.", "The electrons with a U may settle in several states, and this is the lowest that a search found in this cell."]}, "run_times": {"this_property": ["Our DFT code, r²SCAN+U+rVV10 single point with density of states (40 atoms, 36 k-points, 160-point k-mesh for the density of states, spin-polarised): 5.1 min on 16 vCPUs (Intel Xeon)."]}}